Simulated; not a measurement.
{"defect": "a vacancy of O", "place": "1.2 Å into the amorphous HfO₂ from interface 2, amorphous In₃GaZn₂O₈ over amorphous HfO₂", "stack": "amorphous HfO₂ on amorphous In₃GaZn₂O₈", "series": ["the O vacancy in a stack of amorphous HfO₂ on amorphous In₃GaZn₂O₈, by its depth at interface 2, amorphous In₃GaZn₂O₈ over amorphous HfO₂"], "model": "The clean cell has 260 atoms and is 11.0 × 11.0 Å in the plane. It repeats 14 Å of amorphous In₃GaZn₂O₈ and 12 Å of amorphous HfO₂, with no vacuum. The periodic stack has 14 Å of amorphous In₃GaZn₂O₈ and 12 Å of amorphous HfO₂, with two abrupt interfaces and no hydrogen. Both glasses were melted and quenched together, with walls to keep their cations from mixing, on the learned potential NEP89, and then annealed on the learned potential PET-MAD, while a restraint kept the layers from polarising along the normal. This one was chosen from 8 that r²SCAN relaxed, by their energies, gaps, built-in fields and odd coordinations. It was quenched as InGaZnO₄, and In then replaced half of the Ga, evenly in depth and on the sites with more neighbours. r²SCAN aged it by keeping whichever of 812 local disturbances lowered it, and relaxed its atoms and its period at a fixed area. The glass rearranged on that replacement, with atoms moving by up to 2.3 Å, so a site may have other neighbours than in the InGaZnO₄ stack. The disorder of so small a cell leaves a built-in field of about 0.4 V/nm in the amorphous In₃GaZn₂O₈, in r²SCAN. It is one model of many possible local structures.", "method": "Plane-wave PAW DFT in our DFT code, with waves that fade out about a cutoff of 510 eV and end at 561, the one k-point (¼, ¼, ¼) and 0.01 eV of Gaussian smearing. The meta-GGA r²SCAN and the screened hybrid HSE06 each relaxed all the atoms, at a fixed lattice. The learned potential PET-MAD, which knows no charge, relaxed 34 starts near this site and proposed 4 forms. Rough neutral single points, and then the relaxed states' orbitals, suggested which charges could be stable with the Fermi level between about -0.2 and 3.9 eV on HSE06's scale below. No charge past ±4 was tried, nor past ±2 in a cell that differs from the clean one only by an O atom or an added H. r²SCAN relaxed the likeliest forms, and some that were built by rule, with the charge +2, +1 or 0. In each charge that it held, it also relaxed any new form among the lowest two that another learned potential found from those forms and 32 or more distortions. That search had two rounds, whose starts and forms are counted together, repeats included. The second had more and other distortions, and handed up to twice as many forms to r²SCAN. HSE06 relaxed the lowest of them and further starts, with the charge +2 or 0. Each charge's lowest state was then solved again, in every functional, with a free spin and a search for lower electronic states. A charge counts only if it stays at the defect. Its periodic images are removed by this study's own solution of Komsa and Pasquarello's model, with a Gaussian charge and a fitted dipole between layers of calculated permittivity, lined up at the far atoms. As a check, HSE06 relaxed each state again in a cell of twice the area, without that search. A layer's band edges are calculated apart, in the same functional on a k-mesh, and lined up by the potential at its inner atoms. They are the bulk material's, and lack a thin layer's confinement, though a monolayer's are those of the lone sheet. A crystal's have r²SCAN's shift from spin–orbit coupling, which nothing else has, and a glass's lie in the tails of its bands. No energy has vibrations or temperature.", "known_errors": "Against 10 measured levels of dangling bonds at Si and SiC under SiO₂, HSE06 was 0.58 eV off on average (28% of the gap). That failed our check, as it did no better between like cases than predicting no change. On Si its +1/0 levels were on average 0.31 eV too low (28%), and its 0/−1 levels 0.13 eV too high (12%). On SiC those of a C adatom over a second-layer C, which may not be the measured centre, were 2.01 eV too high (62%). Against 46 measured levels of main-group defects in bulk crystals, placed in the middle of such stacks' channels, HSE06 gave a value for 43, and was 0.13 eV off on average (7% of the gap). That missed our marks, but beat predicting no change between like cases. Against 24 measured levels of transition metals placed likewise, HSE06 was 0.18 eV off on average (13% of the gap). That passed our check. Against 9 measured levels in insulators, which are less surely assigned, HSE06 gave a value for 7, and was 0.54 eV off on average (8% of the insulator's calculated gap), mostly too low. That missed our marks, but beat predicting no change between like cases. Against 36 measured valence offsets at insulators, HSE06 was 0.73 eV off on average (36% of their size), mostly too low. That missed our marks, but beat predicting no change between like cases. HSE06's isotropic hyperfine couplings were a median of 22% from 9 measured ones. That missed our marks, but beat predicting no change between like cases. A 4×4 k-mesh moved r²SCAN's formation energies of seven defects by up to 0.03 eV (about 1%) in a stack on Si that is 12 Å wide, and a Si vacancy's by 0.18 eV (about 5%) in one of 11 Å. The search for forms had one round unless the method says two, and it can miss a lower one, above all in a glass. After one round, a harder search put some charge over 0.1 eV lower in r²SCAN in 18 of 70 random defects, by 0.55 eV on average (19% of those formation energies) and up to 1.3. After two, a third round did so in 8 of 50 others, by 0.47 eV on average (23% of those formation energies) and up to 1.0. A state with fewer than two unpaired electrons had our DFT code's light search for lower electronic states, and its standard one lowered none of 180 such states. In 139 defects, VASP's r²SCAN levels on the same structures differed by 0.02 eV on average (0.8% of the first layer's HSE06 gap).", "notes": ["In HSE06's charge +2 every held start rebonded, so that the defect left the site at which it was made, or spread into the glass.", "No vacancy was annealed. An ionic glass can close up around an ionised one, so charge +2 may reach lower forms, which would raise its levels. In two bulk cells of amorphous IGZO, anneals gained 0.5 to 0.9 eV, though much of that may have been the glass's own ageing.", "None of the other charges that were tried gave HSE06 a deep level in that range. This cell can't show a shallow level.", "The defect may have further levels in its own layer's wider gap, since a charge whose orbital lies in the bands of amorphous In₃GaZn₂O₈ can't be kept on it here."], "conventions": "Edges, levels and orbitals count from each functional's own valence edge of amorphous In₃GaZn₂O₈, where that layer comes nearest to the defect. A formation energy has the Fermi level there, and exchanges atoms with O₂ molecules. Atoms keep their numbers in the clean stack. The near atoms' places count from the defect's centre, with z across the layers. Each is at its periodic image nearest that, so a bond may cross the cell's edge. An IAO charge is an atom's charge in our DFT code's intrinsic atomic orbitals.", "the_site_in_the_clean_stack_in_HSE06": {"atoms": [{"atom": "O67", "bonds_angstrom": ["Hf 2.028", "Hf 2.065", "Hf 2.580"], "bond_angles_degrees": [95.4, 96.7, 136.5], "iao_charge": -0.84}], "distances_between_its_neighbours_angstrom": [3.43, 3.49, 3.8]}, "band_edges_eV": {"HSE06": {"amorphous In₃GaZn₂O₈": {"valence": 0.0, "conduction": 2.26}, "amorphous HfO₂": {"valence": 0.05, "conduction": 5.6}}, "HISS": {"amorphous In₃GaZn₂O₈": {"valence": 0.0, "conduction": 3.19}, "amorphous HfO₂": {"valence": 0.05, "conduction": 6.4}}, "TASK": {"amorphous In₃GaZn₂O₈": {"valence": 0.0, "conduction": 2.07}, "amorphous HfO₂": {"valence": -0.13, "conduction": 5.18}}, "r²SCAN": {"amorphous In₃GaZn₂O₈": {"valence": 0.0, "conduction": 1.18}, "amorphous HfO₂": {"valence": -0.06, "conduction": 4.39}}}, "lowest held charges as the Fermi level rises through the gap of amorphous In₃GaZn₂O₈": {"HSE06": ["+2"], "HISS": ["+2"], "TASK": ["+2"], "r²SCAN": ["+2"]}, "charge_states": [{"charge": "+2", "formation_energy_eV": {"HSE06": -2.61, "HISS": -3.44, "r²SCAN": -0.6}, "in_HSE06": {"net_spin_moment_mu_B": 0, "atoms": [{"atom": "Hf152", "bonds_angstrom": {"O233": 2.068, "O224": 2.107, "O192": 2.166, "O231": 2.17, "O107": 2.174, "O184": 2.18, "O111": 2.329}, "iao_charge": 1.61, "iao_charge_in_the_clean_stack": 1.58}, {"atom": "Hf141", "bonds_angstrom": {"O184": 2.04, "O189": 2.083, "O135": 2.1, "O94": 2.106, "O126": 2.116, "O208": 2.2}, "iao_charge": 1.54, "iao_charge_in_the_clean_stack": 1.53}, {"atom": "Hf145", "bonds_angstrom": {"O225": 2.025, "O204": 2.068, "O224": 2.082, "O219": 2.094, "O258": 2.139, "O184": 2.358, "O107": 2.638}, "iao_charge": 1.59, "iao_charge_in_the_clean_stack": 1.57}, {"atom": "Ga10", "bonds_angstrom": {"O222": 1.802, "O203": 1.828, "O233": 1.85, "O133": 1.863}, "bond_angles_degrees": [93.3, 102.0, 109.9, 111.7, 114.2, 121.9], "iao_charge": 1.07, "iao_charge_in_the_clean_stack": 1.06}, {"atom": "O107", "bonds_angstrom": {"Ga7": 1.91, "Hf152": 2.174, "In13": 2.208, "Hf145": 2.638}, "bond_angles_degrees": [84.7, 91.1, 104.8, 115.3, 125.0, 133.1], "iao_charge": -0.81, "iao_charge_in_the_clean_stack": -0.8}, {"atom": "O120", "bonds_angstrom": {"Hf154": 2.097, "Hf168": 2.102, "Hf153": 2.224}, "bond_angles_degrees": [99.5, 100.8, 146.2], "iao_charge": -0.81, "iao_charge_in_the_clean_stack": -0.81}, {"atom": "Hf177", "bonds_angstrom": {"O232": 1.994, "O255": 1.999, "O241": 2.091, "O252": 2.116, "O214": 2.155, "O194": 2.158}, "iao_charge": 1.52, "iao_charge_in_the_clean_stack": 1.53}, {"atom": "Hf153", "bonds_angstrom": {"O248": 2.006, "O135": 2.022, "O202": 2.026, "O71": 2.086, "O127": 2.111, "O120": 2.224}, "iao_charge": 1.55, "iao_charge_in_the_clean_stack": 1.54}], "distances_across_the_defect_angstrom": {"Hf152–Hf145": 3.26, "Hf152–Hf141": 3.85, "Hf141–Hf145": 3.98}, "new_bonds_angstrom": {"O107–Hf145": 2.64, "O120–Hf153": 2.22, "Hf152–O184": 2.18}, "broken_bonds_angstrom": {"Ga10–O107": 2.72, "O120–Hf177": 3.23, "Hf153–O184": 4.38, "Hf166–O184": 4.19}, "largest_move_of_a_host_atom_angstrom": {"within 5 Å": 2.21, "beyond": 0.7}, "included_correction_for_periodic_images_eV": 0.12, "near_atoms_angstrom": {"O184": [0.04, -0.15, -0.4], "Hf152": [1.6, 0.86, 0.74], "Hf141": [-1.42, 0.58, -1.62], "Zn53": [-1.69, -1.65, 0.79], "Hf145": [1.37, -2.08, -0.66], "O224": [2.5, -0.33, -0.75], "O107": [1.89, -1.06, 1.72], "O231": [0.45, 1.05, 2.57], "O94": [-2.76, -0.54, -0.43], "O204": [-0.31, -2.86, 0.26], "O186": [-2.24, 1.86, 0.87], "O192": [0.82, 2.88, 0.6], "O110": [-1.42, -0.97, 2.58], "Zn44": [-1.53, 1.11, 2.57], "O189": [-1.22, 2.63, -1.35], "O135": [-0.18, 1.25, -3.17], "In13": [0.48, -1.03, 3.42], "O126": [-1.86, -0.98, -2.99], "O219": [0.43, -3.23, -2.13], "O111": [3.17, 2.24, -0.29], "O233": [3.03, 1.34, 2.16], "O225": [2.22, -3.33, 0.69], "O208": [-3.48, 1.11, -2.19], "Ga7": [3.4, -2.2, 1.93], "O258": [3.04, -2.99, -1.64], "O71": [2.83, 0.72, -3.62], "O202": [0.54, -1.44, -4.42], "Hf153": [1.02, 0.51, -4.63], "Ga10": [3.35, 0.25, 3.61], "O222": [2.03, -0.29, 4.71], "O133": [4.43, -1.21, 3.15], "O120": [1.58, 2.55, -5.32], "Hf154": [3.38, 2.83, -4.28], "O248": [-0.28, 1.02, -6.06], "O194": [1.49, -4.13, -4.73], "O127": [2.37, -0.27, -6.04], "O203": [4.71, 1.12, 4.45], "O241": [3.17, 4.92, -4.57], "Hf168": [0.61, 2.56, -7.18], "O232": [3.6, -4.03, -6.36], "O252": [0.93, -4.02, -7.26], "Hf177": [2.19, -5.43, -6.3], "O255": [1.08, 4.5, -7.58], "O214": [3.9, 4.47, -7.02]}}, "change of HSE06's formation energy in a cell of twice the area, eV": 0.01}], "to_add_to_HSE06's_formation_energies_eV": {"with O from amorphous HfO₂ that is in equilibrium with the element Hf": -5.2}, "charges_tried_and_not_held": {"HSE06": {"0": "an electron lay in the stack's own empty states, wholly or in part"}, "r²SCAN": {"+1": "an electron lay in the stack's own empty states, wholly or in part", "0": "an electron lay in the stack's own empty states, wholly or in part"}}, "agreement_of_the_functionals": {"formation_energies_of_one_sign": "1 of 1"}, "run_times": ["r²SCAN relaxation in our DFT code, 8 runs (259 to 260 atoms): 135 to 931 s each on 16 vCPUs (AMD EPYC).", "search of the defect's forms with the learned potential PET-MAD, 2 runs (259 atoms): 138 to 334 s each on 16 vCPUs (AMD EPYC).", "r²SCAN single point with a search for lower states in our DFT code, 2 runs (259 to 260 atoms): 209 to 289 s each on 32 vCPUs (AMD EPYC).", "r²SCAN rough single points on the proposed forms in our DFT code (259 atoms): 102 s on 16 vCPUs (Intel Xeon).", "relaxations with a learned potential, and not DFT, 2 runs (259 atoms): 9 to 16 s each on one shared H100.", "HSE06 relaxation in our DFT code, 4 runs (259 to 519 atoms): 26 to 65 s each on one H200.", "HSE06 single point with a search for lower states in our DFT code (260 atoms): 1,199 s on 32 vCPUs (AMD EPYC).", "HSE06 single point with a search for lower states in our DFT code (259 atoms): 64 s on one H100.", "HISS single point with a search for lower states in our DFT code (259 atoms): 81 s on one H100.", "HISS single point with a search for lower states in our DFT code (260 atoms): 1,479 s on 32 vCPUs (AMD EPYC).", "TASK single point with a search for lower states in our DFT code, 2 runs (259 to 260 atoms): 177 to 247 s each on 32 vCPUs (AMD EPYC).", "HSE06 relaxation in our DFT code (520 atoms): 41 s on one H100."]}